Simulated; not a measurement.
{"formula": "HfNiCuAl", "space_group": "P-6m2", "property": "relaxed structure and formation energy", "method": {"name": "r²SCAN", "program": "dft", "known_error": "On alloys and other crystals with few anions or none in our tests, it missed measured formation enthalpies by 0.05 eV per atom and volumes by 1.5% on average. Its competing phases and elements may have used any of our builds. Put on one zero, their energies agreed within 0.13 meV per atom in nine of ten, but about one magnetic run in fifty ended in another state."}, "notes": ["A learned potential took the relaxation's first steps, and DFT finished it. No distortion of lower symmetry was looked for, except any that an order of spins or orbitals brings, so the crystal may be unstable against one.", "The values with spin–orbit coupling rest on a further run, with no atom moved. All the others leave it out.", "The hull is built from a list of measured and predicted phases of these elements, in the same method. Most of those were relaxed by a learned potential and then loosely by DFT, which in a few left the potential's cell as it was.", "In our tests the cohesive energies of 22 transition metals missed by 0.4 eV per atom on average, and a compound carries its elements' errors in proportion.", "The states at the Fermi level are averaged over about 0.1 eV.", "A label such as Hf1 counts that element's sites, in the structure's order.", "The formation energy is relative to hcp Hf, ferromagnetic fcc Ni, fcc Cu and fcc Al."], "caution": "Some of these results are doubtful; see the notes after them.", "values": {"formation_energy_eV_per_atom": -0.506, "energy_above_hull_meV_per_atom": 18, "cohesive_energy_eV_per_atom": 5.13, "band_gap_eV": 0.0, "states_at_fermi_level_per_eV_per_atom": 0.6, "unenhanced_sommerfeld_coefficient_mJ_per_K2_per_mol_of_atoms": 1.41, "density_g_per_cm3": 9.33, "volume_Å3_per_atom": 14.58, "magnetic_order": "none", "formation_energy_with_spin_orbit_eV_per_atom": -0.507, "band_gap_with_spin_orbit_eV": 0.0, "states_at_fermi_level_with_spin_orbit_per_eV_per_atom": 0.59, "dimensions_of_bonding": 3, "is_polar": false, "nearest_neighbours_Å": {"Ni–Al": 2.45, "Cu–Al": 2.49, "Hf–Ni": 2.63, "Hf–Cu": 2.68}, "neighbours": {"Hf1": "2 Ni at 2.63 Å, 6 Cu at 2.71 Å and 6 Al at 3.14 Å", "Hf2": "2 Cu at 2.68 Å, 6 Ni at 2.73 Å and 6 Al at 3.06 Å", "Ni": "3 Al at 2.45 Å, 4 Hf (1 at 2.63 and 3 at 2.73 Å), 1 Ni at 2.68 Å and 3 Cu at 2.73 Å", "Cu": "3 Al at 2.49 Å, 1 Cu at 2.59 Å, 4 Hf (1 at 2.68 and 3 at 2.71 Å) and 3 Ni at 2.73 Å", "Al": "3 Ni at 2.45 Å, 3 Cu at 2.49 Å and 6 Hf (3 at 3.06 and 3 at 3.14 Å)"}, "shortest_distances_of_other_pairs_Å": {"Al–Al": 3.85}, "lowest_mixture_of_other_formulas": [{"formula": "Hf2Ni3CuAl2", "space_group": "P3m1", "share_of_atoms": 0.528, "formation_energy_eV_per_atom": -0.591, "structure_is_from": "OQMD"}, {"formula": "Hf6Cu16Al7", "space_group": "Fm-3m", "share_of_atoms": 0.274, "formation_energy_eV_per_atom": -0.364, "structure_is_by_analogy": true}, {"formula": "HfNiAl", "space_group": "P-62m", "share_of_atoms": 0.156, "formation_energy_eV_per_atom": -0.674, "structure_is_from": "the Materials Project"}, {"formula": "Hf2Cu7", "space_group": "C2/m", "share_of_atoms": 0.043, "formation_energy_eV_per_atom": -0.168, "structure_is_by_analogy": true}], "energy_above_that_mixture_meV_per_atom": 18}, "structure": {"cell": {"a": 4.118, "c": 7.943}, "sites": [["Hf", "1a", 0, 0, 0], ["Hf", "1d", "1/3", "2/3", 0.5], ["Ni", "2g", 0, 0, 0.3315], ["Cu", "2h", "1/3", "2/3", 0.1628], ["Al", "2i", "2/3", "1/3", 0.2574]], "relaxed_in": "r²SCAN", "before_relaxation": {"source": "a calculated one from the Open Quantum Materials Database", "space_group": "P-6m2", "cell": {"a": 4.147, "c": 7.936}, "sites": [["Hf", "1a", 0, 0, 0], ["Hf", "1d", "1/3", "2/3", 0.5], ["Ni", "2g", 0, 0, 0.3305], ["Cu", "2h", "1/3", "2/3", 0.1624], ["Al", "2i", "2/3", "1/3", 0.2575]]}}, "notes_on_the_results": {"notes": ["Another structure of this formula, one from Alexandria in space group F-43m, lies 6 meV per atom below the crystal. That structure has a formation energy of −0.512 eV per atom and 14.2 Å³ per atom, and is listed with 4 atoms in its primitive cell. On its own mesh of k-points, that structure's gap is zero in r²SCAN.", "No lower state came from starting with parallel or opposed spins. The first, coarse run had moments, which died in the relaxation."]}, "run_times": {"relaxation_and_ground_state": ["The learned potential PET-OMat, first guess at the structure, which DFT may not use (8 atoms): 6 s on 4 vCPUs (AMD EPYC).", "r²SCAN single point, 17 runs: from 6 s (8 atoms, 405 k-points, light settings) to 2.1 min (16 atoms, 243 k-points, spin-polarised, light settings) on 4 vCPUs, summing to 6.5 min.", "r²SCAN single point, 3 runs (16 atoms, spin-polarised, light settings): from 19 s (300 k-points) to 26 s (250 k-points) on 16 vCPUs, summing to 66 s.", "r²SCAN relaxation, 2 runs (8 atoms, 405 k-points, spin-polarised, 5 steps): 15 to 16 s each on 16 vCPUs (AMD EPYC).", "r²SCAN single point with band energies (8 atoms, 500 k-points, bands at 168 k-points): 50 s on 4 vCPUs (Intel Xeon).", "r²SCAN single point with density of states (8 atoms, 196 k-points, 1,568-point k-mesh for the density of states): 11 s on 4 vCPUs (AMD EPYC).", "r²SCAN+SOC single point with density of states (8 atoms, 196 k-points, 1,568-point k-mesh for the density of states): 12 s on 16 vCPUs (AMD EPYC).", "Together these used 60 vCPU-minutes."]}}